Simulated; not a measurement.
{"material": "amorphous SiO₂/largely crystalline HfO₂ with an oxide layer of Ti, at 10.9×10¹⁴ cations/cm²", "family": "thinner and thicker dipole layers between amorphous silica and largely crystalline hafnia", "design": {"dopant": "Ti", "codopant": null, "share": 50, "cations": 12}, "added_cations_1e14_per_cm2": {"Ti": 10.88}, "method": "Learned potentials made this structure. NEP89 quenched the two films, and PET-MAD relaxed them, and then, with every mass set to 25 u, melted the middle of the stack at 5000 K, held it at 3200 K for 4.5 ps, cooled it to 1400 K in 9 ps and then to 100 K, and relaxed it. r²SCAN at 500 eV (PAW, Γ point, dipole correction) then relaxed it for up to 12 steps, towards 0.12 eV/Å. Atoms tagged 0 stayed where the potentials put them, and those tagged 2 moved as one body. The undoped stacks' and crystalline oxides' values were calculated beforehand in the DFT code, with the same PAW files. A threshold shift is the vacuum step of a blank, which is the same stack with a layer of HfO₂, less this stack's. The blank's layer has as many cations as this one. What HSE06 adds to the blank is taken from a blank with eight. No cell was tested for whether bonds still join the silica to the hafnia.", "check_against_measurements": "At this dose the method failed its check. With La, Al and Y, mean shifts from the blank were 0.37 V off, where predicting no shift gives 0.29, though the three came out in the measured order. From the stack with no layer, which wasn't the check's zero, they were 0.20 V off. The measured values were interpolated or scaled from other doses, and the other elements and quantities are unchecked at this one. Measured with Ti alone, in other stacks: about +0.25 V for 1 nm of its oxide (Maeng et al., Applied Physics Letters 96, 082905, 2010).", "limits": "There is no silicon channel, gate metal or fixed charge, and the layer was put at the interface by hand. The potentials have no explicit long-range electrostatics. PET-MAD's energies favour large dipoles more than r²SCAN's do, so it probably exaggerates differences between layers. The slab's free faces can set its gap. The melt's height is fixed by an assumed volume for each oxide, which the added thickness mostly repeats.", "note": "This is one small glass. Its step scatters from glass to glass by 0.6 to 1.2 V, depending on the layer, so only the mean of many is a prediction. A state's shares are as the DFT code divides it among the atoms, and another division would give other shares.", "zero_of_the_shifts": "The blank only adds HfO₂ to HfO₂, which should shift nothing, yet its vacuum step lies 0.41 ± 0.05 V from that of the stack with no layer, for an unknown cause. So the zero of these shifts is unsure by about that much, and those from the blank were mostly more negative than the measured ones. This layer's mean shift is negative from the blank and positive from the stack with no layer, so the calculation doesn't show which way it moves a threshold.", "threshold_shift_of_all_cells_V": {"mean": -0.198, "standard_error": 0.073, "cells": 126, "mean_from_the_stack_with_no_layer": 0.211}, "r2SCAN": {"vacuum_step_hafnia_less_silica_eV": -1.325, "slab_gap_eV": 3.049, "highest_filled_state_shares": {"O": 0.95, "Si": 0.0, "Hf": 0.05, "Ti": 0.0}, "lowest_empty_state_shares": {"O": 0.18, "Si": 0.01, "Hf": 0.0, "Ti": 0.81}, "threshold_shift_V": 0.039, "largest_force_left_eV_per_angstrom": 0.102, "dopants": {"Ti": {"effective_coordination_number": 4.23, "oxygen_bond_angstrom": 1.857, "share_of_its_oxygens_on_Si": 0.42, "share_of_its_oxygens_on_Hf": 0.47}}, "Si_O_Si_bridges": 37, "oxygens_on_one_Si": 22, "O_O_bonds": 0}, "structure_from_the_learned_potentials": {"cell_angstrom": [10.5, 10.5, 30.0], "elements": "O O Si Si Si Si O Si O O O Si O O O O O O O O Si Si Si Si O O O O O O O Si O O O O O O Si O Si O O O Si Si Si Si O O Si Si Si O O O Si O O O O O O Si Si Si O O O O O O Hf O O O Hf O Hf O O Hf Hf O Hf O O O O Hf O Hf Hf O O O O O O O O O O O O O O O O Hf O O Hf Hf O Hf O O O O Hf Hf Hf O Hf Hf Hf Hf O O O O O O Hf O O O O Hf Hf O O Hf Ti O O O O O O Ti O O O Ti O O Ti O O O Ti O Ti O O Ti O O O O O O Ti Ti Ti Ti O Ti", "tags": "010000111110011101010010010000100010011011011011111011111011000100110000112111222221222122211122112221212111111212222112121212211211222112112121111111111111111111111111111111111111", "positions_angstrom": [[1.488, 1.186, 6.896], [3.659, 1.607, 9.621], [5.208, 3.607, 6.24], [2.001, 6.512, 8.461], [0.108, 1.765, 7.59], [2.524, 10.424, 6.67], [10.443, 3.625, 11.263], [7.146, 0.344, 12.119], [2.152, 2.88, 11.343], [8.397, 0.061, 13.072], [8.62, 2.112, 10.403], [10.142, 4.735, 7.89], [2.964, 9.984, 8.189], [5.856, 6.781, 12.818], [4.427, 9.842, 10.468], [0.076, 0.983, 11.829], [0.076, 7.246, 5.096], [0.384, 5.866, 14.088], [6.92, 10.474, 6.108], [9.367, 8.053, 13.283], [5.449, 0.636, 6.442], [6.545, 5.991, 6.382], [5.996, 0.847, 16.022], [3.738, 6.014, 6.105], [5.057, 3.62, 7.856], [6.513, 3.479, 9.664], [7.717, 6.801, 5.626], [5.443, 2.107, 5.763], [2.614, 6.814, 5.272], [1.752, 9.341, 5.738], [1.966, 7.154, 9.882], [5.653, 4.68, 8.92], [9.348, 0.839, 7.081], [1.266, 7.563, 7.465], [6.896, 7.902, 10.273], [9.539, 5.99, 7.07], [3.376, 6.123, 7.69], [3.861, 7.609, 11.387], [9.332, 4.774, 10.875], [9.103, 8.836, 6.211], [4.338, 9.999, 12.146], [0.342, 1.759, 9.204], [10.342, 3.314, 7.11], [9.354, 9.075, 10.663], [7.335, 2.961, 10.91], [9.23, 7.217, 6.026], [3.575, 2.205, 11.094], [2.135, 4.33, 19.984], [4.96, 5.511, 10.092], [9.207, 4.718, 9.256], [10.225, 2.061, 10.675], [4.172, 0.146, 9.067], [2.288, 7.207, 11.456], [7.921, 4.332, 11.564], [9.759, 6.099, 11.667], [1.323, 8.406, 12.02], [9.589, 6.448, 13.268], [7.96, 9.428, 8.306], [3.787, 1.041, 12.261], [7.215, 10.473, 10.56], [6.523, 4.466, 5.814], [3.907, 4.44, 5.677], [3.986, 0.092, 5.922], [7.901, 9.148, 9.912], [1.427, 7.761, 5.848], [8.323, 10.082, 6.879], [6.018, 4.078, 13.933], [8.581, 2.738, 14.073], [5.176, 6.732, 5.915], [1.083, 5.178, 8.501], [6.45, 5.825, 8.032], [5.37, 0.556, 8.062], [7.626, 9.695, 20.718], [10.273, 1.474, 15.706], [7.469, 4.268, 23.081], [4.012, 0.133, 19.276], [8.769, 9.247, 14.98], [6.127, 5.225, 21.263], [7.469, 8.049, 24.46], [0.474, 6.802, 22.879], [3.969, 4.274, 23.091], [5.72, 5.384, 23.365], [3.967, 8.052, 24.466], [9.303, 0.223, 21.24], [5.719, 0.14, 23.373], [0.469, 4.273, 23.091], [9.219, 1.503, 24.853], [2.074, 2.199, 16.868], [2.218, 1.508, 24.86], [3.969, 2.804, 24.484], [5.719, 1.505, 24.851], [0.333, 7.057, 20.748], [7.324, 3.484, 21.031], [10.22, 5.888, 19.148], [2.219, 9.2, 24.897], [2.219, 3.952, 24.904], [0.75, 3.462, 19.596], [10.1, 4.656, 16.897], [9.215, 3.948, 24.902], [0.472, 9.527, 23.081], [3.961, 1.554, 22.898], [7.024, 8.417, 14.951], [2.218, 6.757, 24.844], [0.406, 8.425, 19.03], [7.468, 1.55, 22.895], [2.268, 0.511, 21.191], [5.296, 10.008, 16.647], [5.818, 2.696, 19.988], [6.399, 8.171, 19.885], [3.587, 6.303, 17.398], [9.074, 2.766, 20.685], [3.957, 6.803, 22.88], [7.476, 6.479, 20.529], [0.471, 8.05, 24.465], [5.721, 9.196, 24.892], [2.219, 0.146, 23.378], [7.469, 9.523, 23.074], [1.58, 7.153, 16.929], [5.844, 0.182, 21.279], [3.967, 9.527, 23.081], [5.245, 9.287, 18.507], [0.469, 2.803, 24.485], [4.206, 1.523, 20.771], [9.22, 6.753, 24.832], [0.234, 1.676, 20.769], [9.219, 5.384, 23.364], [2.219, 5.39, 23.369], [6.089, 3.984, 17.911], [2.677, 5.08, 18.702], [5.722, 3.95, 24.903], [8.354, 5.744, 14.016], [1.762, 5.432, 21.132], [5.717, 6.756, 24.831], [0.471, 1.555, 22.898], [7.469, 2.801, 24.481], [1.888, 8.277, 20.969], [9.035, 5.457, 21.34], [9.218, 9.193, 24.89], [7.749, 4.607, 19.237], [5.239, 7.978, 14.287], [9.22, 0.14, 23.374], [3.637, 8.149, 18.475], [7.467, 6.796, 22.877], [2.133, 9.579, 19.564], [7.694, 4.194, 14.668], [0.748, 2.973, 13.775], [1.605, 9.95, 17.164], [8.857, 8.024, 20.808], [4.424, 3.808, 16.742], [4.633, 3.295, 11.626], [0.785, 0.657, 19.162], [4.985, 2.798, 13.392], [5.383, 5.789, 18.222], [2.14, 5.732, 12.121], [3.065, 3.114, 20.518], [0.388, 8.574, 17.252], [5.903, 9.968, 12.675], [6.43, 1.84, 17.273], [0.478, 5.961, 15.959], [7.562, 0.424, 15.681], [5.201, 1.526, 14.807], [7.333, 4.29, 16.431], [1.768, 4.003, 12.716], [3.783, 9.119, 13.373], [10.333, 9.455, 12.239], [0.024, 10.141, 14.022], [9.829, 7.608, 15.946], [8.222, 0.834, 17.506], [3.275, 3.462, 13.923], [9.429, 9.911, 16.999], [6.686, 1.951, 12.077], [4.401, 6.987, 15.699], [9.371, 2.072, 18.052], [2.196, 5.034, 15.967], [5.517, 6.951, 11.089], [10.034, 1.591, 13.937], [2.958, 3.438, 15.848], [0.699, 1.116, 17.237], [7.344, 10.367, 18.846], [9.719, 4.297, 18.673]]}, "structure_after_r2SCAN": {"cell_angstrom": [10.5, 10.5, 30.0], "elements": "O O Si Si Si Si O Si O O O Si O O O O O O O O Si Si Si Si O O O O O O O Si O O O O O O Si O Si O O O Si Si Si Si O O Si Si Si O O O Si O O O O O O Si Si Si O O O O O O Hf O O O Hf O Hf O O Hf Hf O Hf O O O O Hf O Hf Hf O O O O O O O O O O O O O O O O Hf O O Hf Hf O Hf O O O O Hf Hf Hf O Hf Hf Hf Hf O O O O O O Hf O O O O Hf Hf O O Hf Ti O O O O O O Ti O O O Ti O O Ti O O O Ti O Ti O O Ti O O O O O O Ti Ti Ti Ti O Ti", "tags": "010000111110011101010010010000100010011011011011111011111011000100110000112111222221222122211122112221212111111212222112121212211211222112112121111111111111111111111111111111111111", "positions_angstrom": [[1.488, 1.186, 6.896], [3.655, 1.618, 9.575], [5.208, 3.607, 6.24], [2.001, 6.512, 8.461], [0.108, 1.765, 7.59], [2.524, 10.424, 6.67], [10.473, 3.71, 11.198], [7.171, 0.432, 12.08], [2.185, 2.97, 11.251], [8.444, 0.172, 12.998], [8.658, 2.144, 10.409], [10.142, 4.735, 7.89], [2.964, 9.984, 8.189], [5.951, 6.878, 12.775], [4.451, 9.881, 10.473], [0.167, 1.102, 11.8], [0.076, 7.246, 5.096], [0.457, 6.158, 14.031], [6.92, 10.474, 6.108], [9.404, 8.217, 13.194], [5.449, 0.636, 6.442], [6.545, 5.991, 6.382], [6.11, 1.069, 15.898], [3.738, 6.014, 6.105], [5.057, 3.62, 7.856], [6.569, 3.507, 9.624], [7.717, 6.801, 5.626], [5.443, 2.107, 5.763], [2.614, 6.814, 5.272], [1.752, 9.341, 5.738], [1.995, 7.19, 9.864], [5.653, 4.68, 8.92], [9.348, 0.839, 7.081], [1.266, 7.563, 7.465], [6.991, 7.924, 10.277], [9.539, 5.99, 7.07], [3.376, 6.123, 7.69], [3.923, 7.659, 11.352], [9.361, 4.858, 10.843], [9.103, 8.836, 6.211], [4.35, 10.096, 12.132], [0.369, 1.779, 9.19], [10.342, 3.314, 7.11], [9.414, 9.201, 10.613], [7.387, 3.026, 10.881], [9.23, 7.217, 6.026], [3.592, 2.261, 11.025], [2.238, 4.745, 19.829], [4.981, 5.532, 10.09], [9.193, 4.754, 9.236], [10.268, 2.15, 10.64], [4.172, 0.146, 9.067], [2.344, 7.306, 11.422], [7.957, 4.403, 11.536], [9.803, 6.2, 11.6], [1.395, 8.528, 11.958], [9.649, 6.618, 13.184], [7.96, 9.428, 8.306], [3.789, 1.129, 12.215], [7.209, 10.513, 10.535], [6.523, 4.466, 5.814], [3.907, 4.44, 5.677], [3.986, 0.092, 5.922], [7.941, 9.201, 9.908], [1.427, 7.761, 5.848], [8.323, 10.082, 6.879], [6.096, 4.232, 13.804], [8.64, 2.876, 13.959], [5.176, 6.732, 5.915], [1.083, 5.178, 8.501], [6.45, 5.825, 8.032], [5.37, 0.556, 8.062], [7.725, 10.063, 20.598], [10.387, 1.69, 15.574], [7.546, 4.751, 22.9], [4.072, 0.588, 19.092], [8.84, 9.437, 14.904], [6.226, 5.663, 21.075], [7.547, 8.532, 24.279], [0.551, 7.285, 22.698], [4.046, 4.757, 22.91], [5.797, 5.868, 23.183], [4.044, 8.535, 24.285], [9.361, 0.665, 21.068], [5.797, 0.623, 23.192], [0.546, 4.756, 22.909], [9.296, 1.986, 24.672], [2.109, 2.614, 16.831], [2.295, 1.991, 24.679], [4.046, 3.287, 24.303], [5.796, 1.988, 24.669], [0.42, 7.48, 20.564], [7.452, 3.915, 20.89], [10.306, 6.26, 18.984], [2.296, 9.683, 24.716], [2.296, 4.435, 24.722], [0.873, 3.846, 19.467], [10.22, 4.95, 16.778], [9.293, 4.431, 24.721], [0.549, 10.01, 22.899], [4.039, 2.038, 22.716], [7.123, 8.581, 14.901], [2.295, 7.241, 24.663], [0.537, 8.778, 18.866], [7.545, 2.033, 22.714], [2.357, 0.969, 21.015], [5.394, 10.251, 16.532], [5.942, 3.128, 19.81], [6.462, 8.57, 19.778], [3.71, 6.72, 17.324], [9.181, 3.202, 20.424], [4.034, 7.286, 22.699], [7.546, 6.856, 20.238], [0.548, 8.533, 24.284], [5.798, 9.679, 24.711], [2.296, 0.629, 23.197], [7.546, 10.006, 22.893], [1.732, 7.527, 16.775], [5.917, 0.616, 21.093], [4.044, 10.01, 22.9], [5.346, 9.725, 18.442], [0.546, 3.286, 24.304], [4.292, 1.951, 20.595], [9.297, 7.236, 24.651], [0.32, 2.081, 20.595], [9.296, 5.867, 23.183], [2.296, 5.873, 23.188], [6.168, 4.283, 17.803], [2.757, 5.451, 18.517], [5.799, 4.433, 24.722], [8.43, 5.89, 13.926], [1.854, 5.872, 20.946], [5.794, 7.239, 24.65], [0.548, 2.038, 22.717], [7.546, 3.284, 24.3], [1.964, 8.716, 20.83], [9.065, 5.849, 21.159], [9.295, 9.676, 24.709], [7.85, 4.984, 19.051], [5.36, 8.146, 14.182], [9.298, 0.623, 23.192], [3.768, 8.544, 18.378], [7.544, 7.28, 22.696], [2.235, 9.977, 19.406], [7.764, 4.347, 14.564], [0.789, 3.203, 13.694], [1.74, 10.322, 17.033], [8.948, 8.409, 20.592], [4.549, 4.02, 16.636], [4.659, 3.357, 11.52], [0.84, 0.998, 19.031], [5.06, 2.945, 13.296], [5.512, 6.11, 18.105], [2.188, 5.85, 12.113], [3.21, 3.579, 20.375], [0.535, 8.922, 17.09], [5.92, 10.082, 12.676], [6.54, 2.096, 17.114], [0.612, 6.269, 15.873], [7.665, 0.639, 15.553], [5.3, 1.679, 14.665], [7.44, 4.516, 16.312], [1.89, 4.106, 12.636], [3.796, 9.21, 13.339], [10.405, 9.582, 12.178], [0.095, 10.302, 13.945], [9.934, 7.876, 15.885], [8.334, 1.134, 17.361], [3.349, 3.62, 13.854], [9.522, 10.198, 16.907], [6.704, 2.033, 12.036], [4.526, 7.171, 15.585], [9.486, 2.386, 17.877], [2.343, 5.382, 15.837], [5.576, 6.994, 11.052], [10.113, 1.771, 13.821], [3.048, 3.768, 15.772], [0.789, 1.46, 17.13], [7.441, 10.717, 18.724], [9.81, 4.647, 18.554]]}, "run_times": ["melt and quench of 2 cells with the learned potential PET-MAD, 64 runs (180 atoms): 2,387 to 5,662 s each on 4 vCPUs (AMD EPYC, Intel Xeon).", "r²SCAN relaxation, 128 runs (180 atoms): 97 to 650 s each on 16 vCPUs (AMD EPYC, Intel Xeon).", "HSE06 single point, 4 runs (180 atoms): 464 to 600 s each on 16 vCPUs (AMD EPYC)."]}